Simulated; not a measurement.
{"formula": "C10H22Cl6Ga2Se2", "space_group": "P-1", "property": "band gap", "method": {"name": "HSE06, without phonons or spin–orbit coupling, but for the values that name the coupling", "program": "dft", "known_error": "In our tests on crystals of molecules or rare-gas atoms, HSE06's gap was 2 to 4.6 eV narrower than our G₀W₀'s and 3.8 narrower than one measured band gap, though 0.3 above one edge of absorption."}, "notes": ["HSE06's band edges were sought on its k-mesh, at points where the ground state's bands lie at or near their edges, and where its own levels pointed to a narrower gap. So a place that symmetry doesn't fix is usually taken from those bands, and is only rough.", "Coordinates of k are in the reciprocal axes of the conventional cell."], "values": {"band_gap_eV": 5.58, "gap_type": "indirect, but nearly direct", "valence_top_at": "Γ", "conduction_bottom_at": "near k = (−0.15, 0.01, 0.1)", "least_direct_gap_eV": 5.59, "least_direct_gap_at": "near k = (0.13, 0, −0.08)", "band_gap_with_spin_orbit_eV": 5.57}, "structure": {"cell": {"a": 6.145, "b": 7.131, "c": 12.81, "alpha": 86, "beta": 85.42, "gamma": 66.68}, "sites": [["Ga", "2i", 0.2478, 0.4724, 0.1949], ["C", "2i", 0.3087, 0.951, 0.35], ["C", "2i", 0.3065, 0.7907, 0.5315], ["C", "2i", 0.4574, 0.8005, 0.4329], ["C", "2i", 0.4603, 0.9687, 0.2535], ["C", "2i", 0.4875, 0.0961, 0.0257], ["H", "2i", 0.173, 0.8998, 0.3281], ["H", "2i", 0.1738, 0.732, 0.5154], ["H", "2i", 0.212, 0.9423, 0.5633], ["H", "2i", 0.2147, 0.1012, 0.3833], ["H", "2i", 0.3489, 0.9136, 0.9426], ["H", "2i", 0.4156, 0.6906, 0.5921], ["H", "2i", 0.3997, 0.1549, 0.5481], ["H", "2i", 0.4145, 0.9635, 0.7319], ["H", "2i", 0.4183, 0.2325, 0.9743], ["H", "2i", 0.4443, 0.1776, 0.783], ["H", "2i", 0.4556, 0.3509, 0.5996], ["Se", "2i", 0.2501, 0.1439, 0.1452], ["Cl", "2i", 0.0569, 0.7115, 0.0821], ["Cl", "2i", 0.0802, 0.5254, 0.3507], ["Cl", "2i", 0.381, 0.5687, 0.814]], "relaxed_in": "r²SCAN+rVV10", "starting_structure": "a measured one from the Crystallography Open Database"}, "ground_state": {"method": "r²SCAN+rVV10", "program": "dft", "energy_above_hull_meV_per_atom": 22, "band_gap_eV": 4.73, "magnetic_order": "none"}, "notes_on_the_results": {"notes": ["At their nearest, the two edges' k-points lie 0.18 Å⁻¹ apart.", "The gap with spin–orbit coupling is HSE06's, less the 0.01 eV that the coupling takes from the gap in r²SCAN on this structure."]}, "run_times": {"this_property": ["HSE06 single point with band energies (42 atoms, 12 k-points, bands at 8 k-points): 34 s on 16 vCPUs (Intel Xeon).", "r²SCAN single point, 2 runs (42 atoms): 9 s (24 k-points) and 35 s (90 k-points) on 16 vCPUs (Intel Xeon).", "r²SCAN single point with band energies, 2 runs (42 atoms, 24 k-points): 6 s (bands at 23 k-points) and 37 s (bands at 113 k-points) on 16 vCPUs.", "r²SCAN+SOC single point with band energies (42 atoms, 24 k-points, with a search for the band edges over many further k-points): 29 s on 16 vCPUs (Intel Xeon).", "Together these used 40 vCPU-minutes.", "Of these, the runs added for a study of the band edges with spin–orbit coupling (methods run: r²SCAN, r²SCAN+SOC) used 31 vCPU-minutes.", "A calculation may also rest on runs that weren't added for it."]}}